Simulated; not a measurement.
{"formula": "ScOBr", "space_group": "Pmmn", "property": "one free layer's structure and bands, and the energy to peel it off the crystal", "method": {"name": "r²SCAN+rVV10, with HSE06 for the gap that is marked so", "program": "dft", "known_error": "In our tests its exfoliation energies lay within the wide scatter of measurements for three crystals and 35% under the one measurement for a fourth, the gaps of 11 monolayers were on average a fifth narrower than tunnelling spectra give on a substrate (which itself narrows them), and the ionisation energies of three dichalcogenides were within 0.15 eV of the usual values on a substrate, so that with the narrow gaps their affinities came out 0.4 to 0.6 eV too large, while wide-gap BN's ionisation energy was 1.5 eV too small. Those tests were all without HSE06."}, "notes": ["X lies along the layer's a, and Y along its b.", "The layer's values leave out spin–orbit coupling.", "The shortest contact between the crystal's layers is Br–Br.", "The layer was relaxed with about 14 Å of vacuum between its images, keeping its symmetry, and wasn't tested for distortions or unstable vibrations. Its cell is converged to about 0.3% by its stress, with any steps made between relaxations in fixed cells.", "The space group and the ground state are the bulk crystal's, as are the sizes of the errors in the later notes, though their warnings about the method hold for the layer too.", "The remaining notes are on the crystal's structure and ground state.", "The gap in r²SCAN+rVV10 is typically 20 to 30% too narrow, by our tests."], "caution": "Some of these results are doubtful; see the notes after them.", "structure": {"free_layer": {"layer_group_in_its_standard_setting": "pmmn", "cell": {"a": 3.547, "b": 3.936, "gamma": 90.0}, "columns": ["element", "x", "y", "height_Å"], "atoms": [["Sc", 0.75, 0.75, -0.923], ["Sc", 0.25, 0.25, 0.923], ["O", 0.75, 0.25, -0.276], ["O", 0.25, 0.75, 0.276], ["Br", 0.25, 0.75, -2.896], ["Br", 0.75, 0.25, 2.896]], "relaxed_in": "r²SCAN+rVV10"}, "bulk_crystal": {"origin_choice": 2, "cell": {"a": 3.547, "b": 3.936, "c": 8.656}, "sites": [["Sc", "2a", 0.25, 0.25, 0.1066], ["O", "2b", 0.25, 0.75, 0.0319], ["Br", "2b", 0.25, 0.75, 0.6654]], "relaxed_in": "r²SCAN+rVV10", "starting_structure": "a measured one from the Crystallography Open Database"}}, "values": {"exfoliation_energy_meV_per_Å2": 13.8, "exfoliation_energy_meV_per_atom": 32, "layer_band_gap_eV": 3.76, "layer_gap_is_direct": false, "layer_least_direct_gap_eV": 3.93, "layer_valence_top_at": "X", "layer_conduction_bottom_at": "Γ", "layer_band_gap_hse06_eV": 4.81, "layer_ionisation_energy_eV": 7.61, "layer_electron_affinity_eV": 3.86, "layer_magnetic_order": "none", "layer_thickness_between_outermost_nuclei_Å": 5.79, "layer_strain_when_freed_percent": 0.0, "layer_spacing_in_the_crystal_Å": 8.66, "shortest_contact_between_layers_Å": 3.9}, "ground_state": {"method": "r²SCAN+rVV10", "program": "dft", "energy_above_hull_meV_per_atom": 0, "magnetic_order": "none"}, "notes_on_the_results": {"notes": ["Where the edges lie is less sure than the gap, since other valleys may come close.", "In HSE06, by the DFT code, at the same positions and without spin–orbit coupling, the layer's gap is 4.81 eV, indirect by 0.18 eV. The crystal's gap in HSE06 is 4.81 eV.", "The remaining notes are on the crystal's structure and ground state.", "Learned potentials relaxed some other structures of this formula and put them higher, and DFT didn't calculate them, so one may still be lower."]}, "run_times": {"this_property": ["r²SCAN+rVV10 single point, 4 runs (6 atoms): from 4 s to 7 s (both of those: 168 k-points) on 4 vCPUs (AMD EPYC), summing to 22 s.", "r²SCAN+rVV10 relaxation in a fixed cell, 3 runs (6 atoms, 42 k-points, cell with vacuum): from 7 s (2 steps) to 12 s (4 steps) on 4 vCPUs (AMD EPYC), summing to 29 s.", "r²SCAN+rVV10 single point with band energies, 2 runs (6 atoms, 42 k-points, cell with vacuum): 7 s (bands at 66 k-points) and 11 s (bands at 17 k-points) on 4 vCPUs (AMD EPYC).", "HSE06 single point with band energies, 2 runs (6 atoms): 11 s (64 k-points, bands at 1 k-point) and 13 s (30 k-points, bands at 6 k-points, cell with vacuum) on 16 vCPUs (AMD EPYC).", "Together these used 11 vCPU-minutes."]}}